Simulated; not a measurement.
{"series": "Core levels after adsorption of EtI on hydroxylated crystalline oxides", "what_changes": "the oxide", "about": "These values are gathered from the members' own records, and the series may have further members that aren't given here. A pair of members is compared in the methods that have both. The methods disagree on it if two put it in opposite orders, each by more than any stated margin, and it's otherwise too close to tell if one is within that margin. Signs are counted likewise. A percentage is null where the mean size is within the margin. Agreement between methods doesn't show that they're right.", "quantities": [{"quantity": "I 3d5/2 binding energy from the clean face's vacuum level, in eV", "methods_and_checks": ["Plane-wave PAW DFT in VASP 6.6.1, as the difference of total energies with and without a core hole, corrected on a surface for the hole's periodic images. Each functional takes the same structure, which r²SCAN+rVV10 in our DFT code relaxed, mostly from a learned potential's proposal. Each element's binding energies are tied to one measured line, so the functionals' agreement on their size shows little, and it's their changes between members that test them. The runs have a frozen core, and on our test molecules r²SCAN's 2p shifts of Al, Si, P and S were on average 6 to 7% larger than all-electron PySCF's, by up to 0.6 eV, and some metals' were off by as large a share or more. A small shift whose initial- and final-state parts nearly cancel can be off by a larger one. A member with unlike atoms of an element gives the sort that its note names. Unless the quantity names an element, that atom can be of another element from one member to the next, as the one that binds comes first. Outside metals each face has its own zero, its vacuum level, so a change of binding energy between faces includes that of their potentials, and spectra wouldn't show it as it stands. Members can differ in their site and coverage, and their own records have the known errors."], "members": [{"member": "hydroxylated monoclinic ZrO₂(-111), with 4.5 bridging OH per nm²", "note": "3d5/2 of I in EtI, bonded to C, and to Zr of the surface; its sort is unchecked against measurements", "r²SCAN": 625.69, "HSE06": 625.74, "PBEsol": 625.69}, {"member": "hydroxylated monoclinic HfO₂(-111), with 2.3 terminal OH and 2.3 bridging OH per nm²", "note": "3d5/2 of I in EtI, bonded to C, and to Hf of the surface; its sort is unchecked against measurements", "r²SCAN": 625.99, "HSE06": 626.03, "PBEsol": 625.99}], "agreement": {"margin": 0.1, "all methods": {"on_each_member's_sign": {"agree": 2, "disagree": 0}, "on_each_pair's_order": {"agree": 1, "disagree": 0}}, "HSE06 against r²SCAN": {"on_each_member's_sign": {"agree": 2, "disagree": 0}, "on_each_pair's_order": {"agree": 1, "disagree": 0}, "mean_difference": 0.045, "mean_absolute_difference_as_percent_of_the_mean_size": 0.0, "mean_absolute_difference_in_changes_between_members_as_percent_of_their_mean_size": 3.3}, "PBEsol against r²SCAN": {"on_each_member's_sign": {"agree": 2, "disagree": 0}, "on_each_pair's_order": {"agree": 1, "disagree": 0}, "mean_difference": 0.0, "mean_absolute_difference_as_percent_of_the_mean_size": 0.0, "mean_absolute_difference_in_changes_between_members_as_percent_of_their_mean_size": 0.0}}}, {"quantity": "shift from free EtI's I bonded to C, in eV", "methods_and_checks": ["Plane-wave PAW DFT in VASP 6.6.1, as the difference of total energies with and without a core hole, corrected on a surface for the hole's periodic images. Each functional takes the same structure, which r²SCAN+rVV10 in our DFT code relaxed, mostly from a learned potential's proposal. Each element's binding energies are tied to one measured line, so the functionals' agreement on their size shows little, and it's their changes between members that test them. The runs have a frozen core, and on our test molecules r²SCAN's 2p shifts of Al, Si, P and S were on average 6 to 7% larger than all-electron PySCF's, by up to 0.6 eV, and some metals' were off by as large a share or more. A small shift whose initial- and final-state parts nearly cancel can be off by a larger one. A member with unlike atoms of an element gives the sort that its note names. Unless the quantity names an element, that atom can be of another element from one member to the next, as the one that binds comes first. Outside metals each face has its own zero, its vacuum level, so a change of binding energy between faces includes that of their potentials, and spectra wouldn't show it as it stands. Members can differ in their site and coverage, and their own records have the known errors."], "members": [{"member": "hydroxylated monoclinic ZrO₂(-111), with 4.5 bridging OH per nm²", "note": "3d5/2 of I in EtI, bonded to C, and to Zr of the surface; counted from free EtI's I bonded to C; its sort is unchecked against measurements", "r²SCAN": -0.63, "HSE06": -0.61, "PBEsol": -0.71}, {"member": "hydroxylated monoclinic HfO₂(-111), with 2.3 terminal OH and 2.3 bridging OH per nm²", "note": "3d5/2 of I in EtI, bonded to C, and to Hf of the surface; counted from free EtI's I bonded to C; its sort is unchecked against measurements", "r²SCAN": -0.34, "HSE06": -0.32, "PBEsol": -0.4}], "agreement": {"margin": 0.1, "all methods": {"on_each_member's_sign": {"agree": 2, "disagree": 0}, "on_each_pair's_order": {"agree": 1, "disagree": 0}}, "HSE06 against r²SCAN": {"on_each_member's_sign": {"agree": 2, "disagree": 0}, "on_each_pair's_order": {"agree": 1, "disagree": 0}, "mean_difference": 0.02, "mean_absolute_difference_as_percent_of_the_mean_size": 4.1, "mean_absolute_difference_in_changes_between_members_as_percent_of_their_mean_size": 0.0}, "PBEsol against r²SCAN": {"on_each_member's_sign": {"agree": 2, "disagree": 0}, "on_each_pair's_order": {"agree": 1, "disagree": 0}, "mean_difference": -0.07, "mean_absolute_difference_as_percent_of_the_mean_size": 14.4, "mean_absolute_difference_in_changes_between_members_as_percent_of_their_mean_size": 6.9}}}, {"quantity": "C 1s binding energy from the clean face's vacuum level, in eV", "methods_and_checks": ["Plane-wave PAW DFT in VASP 6.6.1, as the difference of total energies with and without a core hole, corrected on a surface for the hole's periodic images. Each functional takes the same structure, which r²SCAN+rVV10 in our DFT code relaxed, mostly from a learned potential's proposal. Each element's binding energies are tied to one measured line, so the functionals' agreement on their size shows little, and it's their changes between members that test them. The runs have a frozen core, and on our test molecules r²SCAN's 2p shifts of Al, Si, P and S were on average 6 to 7% larger than all-electron PySCF's, by up to 0.6 eV, and some metals' were off by as large a share or more. A small shift whose initial- and final-state parts nearly cancel can be off by a larger one. A member with unlike atoms of an element gives the sort that its note names. Unless the quantity names an element, that atom can be of another element from one member to the next, as the one that binds comes first. Outside metals each face has its own zero, its vacuum level, so a change of binding energy between faces includes that of their potentials, and spectra wouldn't show it as it stands. Members can differ in their site and coverage, and their own records have the known errors."], "members": [{"member": "hydroxylated monoclinic ZrO₂(-111), with 4.5 bridging OH per nm²", "note": "1s of C in EtI, bonded to 2 H, C and I; its sort is unchecked against measurements", "r²SCAN": 290.67, "HSE06": 290.76, "PBEsol": 290.62}, {"member": "hydroxylated monoclinic HfO₂(-111), with 2.3 terminal OH and 2.3 bridging OH per nm²", "note": "1s of C in EtI, bonded to 2 H, C and I; its sort is unchecked against measurements", "r²SCAN": 290.81, "HSE06": 290.89, "PBEsol": 290.76}], "agreement": {"margin": 0.1, "all methods": {"on_each_member's_sign": {"agree": 2, "disagree": 0}, "on_each_pair's_order": {"agree": 1, "disagree": 0}}, "HSE06 against r²SCAN": {"on_each_member's_sign": {"agree": 2, "disagree": 0}, "on_each_pair's_order": {"agree": 1, "disagree": 0}, "mean_difference": 0.085, "mean_absolute_difference_as_percent_of_the_mean_size": 0.0, "mean_absolute_difference_in_changes_between_members_as_percent_of_their_mean_size": 7.1}, "PBEsol against r²SCAN": {"on_each_member's_sign": {"agree": 2, "disagree": 0}, "on_each_pair's_order": {"agree": 1, "disagree": 0}, "mean_difference": -0.05, "mean_absolute_difference_as_percent_of_the_mean_size": 0.0, "mean_absolute_difference_in_changes_between_members_as_percent_of_their_mean_size": 0.0}}}, {"quantity": "shift from free EtI's C bonded to 2 H, C and I, in eV", "methods_and_checks": ["Plane-wave PAW DFT in VASP 6.6.1, as the difference of total energies with and without a core hole, corrected on a surface for the hole's periodic images. Each functional takes the same structure, which r²SCAN+rVV10 in our DFT code relaxed, mostly from a learned potential's proposal. Each element's binding energies are tied to one measured line, so the functionals' agreement on their size shows little, and it's their changes between members that test them. The runs have a frozen core, and on our test molecules r²SCAN's 2p shifts of Al, Si, P and S were on average 6 to 7% larger than all-electron PySCF's, by up to 0.6 eV, and some metals' were off by as large a share or more. A small shift whose initial- and final-state parts nearly cancel can be off by a larger one. A member with unlike atoms of an element gives the sort that its note names. Unless the quantity names an element, that atom can be of another element from one member to the next, as the one that binds comes first. Outside metals each face has its own zero, its vacuum level, so a change of binding energy between faces includes that of their potentials, and spectra wouldn't show it as it stands. Members can differ in their site and coverage, and their own records have the known errors."], "members": [{"member": "hydroxylated monoclinic ZrO₂(-111), with 4.5 bridging OH per nm²", "note": "1s of C in EtI, bonded to 2 H, C and I; counted from free EtI's C bonded to 2 H, C and I; its sort is unchecked against measurements", "r²SCAN": -0.96, "HSE06": -0.89, "PBEsol": -1.05}, {"member": "hydroxylated monoclinic HfO₂(-111), with 2.3 terminal OH and 2.3 bridging OH per nm²", "note": "1s of C in EtI, bonded to 2 H, C and I; counted from free EtI's C bonded to 2 H, C and I; its sort is unchecked against measurements", "r²SCAN": -0.83, "HSE06": -0.77, "PBEsol": -0.91}], "agreement": {"margin": 0.1, "all methods": {"on_each_member's_sign": {"agree": 2, "disagree": 0}, "on_each_pair's_order": {"agree": 1, "disagree": 0}}, "HSE06 against r²SCAN": {"on_each_member's_sign": {"agree": 2, "disagree": 0}, "on_each_pair's_order": {"agree": 1, "disagree": 0}, "mean_difference": 0.065, "mean_absolute_difference_as_percent_of_the_mean_size": 7.3, "mean_absolute_difference_in_changes_between_members_as_percent_of_their_mean_size": 7.7}, "PBEsol against r²SCAN": {"on_each_member's_sign": {"agree": 2, "disagree": 0}, "on_each_pair's_order": {"agree": 1, "disagree": 0}, "mean_difference": -0.085, "mean_absolute_difference_as_percent_of_the_mean_size": 9.5, "mean_absolute_difference_in_changes_between_members_as_percent_of_their_mean_size": 7.7}}}, {"quantity": "shift from free EtI's C bonded to 3 H and C, in eV", "methods_and_checks": ["Plane-wave PAW DFT in VASP 6.6.1, as the difference of total energies with and without a core hole, corrected on a surface for the hole's periodic images. Each functional takes the same structure, which r²SCAN+rVV10 in our DFT code relaxed, mostly from a learned potential's proposal. Each element's binding energies are tied to one measured line, so the functionals' agreement on their size shows little, and it's their changes between members that test them. The runs have a frozen core, and on our test molecules r²SCAN's 2p shifts of Al, Si, P and S were on average 6 to 7% larger than all-electron PySCF's, by up to 0.6 eV, and some metals' were off by as large a share or more. A small shift whose initial- and final-state parts nearly cancel can be off by a larger one. A member with unlike atoms of an element gives the sort that its note names. Unless the quantity names an element, that atom can be of another element from one member to the next, as the one that binds comes first. Outside metals each face has its own zero, its vacuum level, so a change of binding energy between faces includes that of their potentials, and spectra wouldn't show it as it stands. Members can differ in their site and coverage, and their own records have the known errors."], "members": [{"member": "hydroxylated monoclinic ZrO₂(-111), with 4.5 bridging OH per nm²", "note": "1s of C in EtI, bonded to 3 H and C; counted from free EtI's C bonded to 3 H and C; its sort is unchecked against measurements", "r²SCAN": -0.83, "HSE06": -0.8, "PBEsol": -0.9}, {"member": "hydroxylated monoclinic HfO₂(-111), with 2.3 terminal OH and 2.3 bridging OH per nm²", "note": "1s of C in EtI, bonded to 3 H and C; counted from free EtI's C bonded to 3 H and C; its sort is unchecked against measurements", "r²SCAN": -0.94, "HSE06": -0.92, "PBEsol": -1.0}], "agreement": {"margin": 0.1, "all methods": {"on_each_member's_sign": {"agree": 2, "disagree": 0}, "on_each_pair's_order": {"agree": 0, "disagree": 0, "too_close_to_tell": 1}}, "HSE06 against r²SCAN": {"on_each_member's_sign": {"agree": 2, "disagree": 0}, "on_each_pair's_order": {"agree": 1, "disagree": 0}, "mean_difference": 0.025, "mean_absolute_difference_as_percent_of_the_mean_size": 2.8, "mean_absolute_difference_in_changes_between_members_as_percent_of_their_mean_size": 9.1}, "PBEsol against r²SCAN": {"on_each_member's_sign": {"agree": 2, "disagree": 0}, "on_each_pair's_order": {"agree": 0, "disagree": 0, "too_close_to_tell": 1}, "mean_difference": -0.065, "mean_absolute_difference_as_percent_of_the_mean_size": 7.3, "mean_absolute_difference_in_changes_between_members_as_percent_of_their_mean_size": 9.1}}}, {"quantity": "shift from the substrate's own line, of a surface atom that the species has changed, in eV", "methods_and_checks": ["Plane-wave PAW DFT in VASP 6.6.1, as the difference of total energies with and without a core hole, corrected on a surface for the hole's periodic images. Each functional takes the same structure, which r²SCAN+rVV10 in our DFT code relaxed, mostly from a learned potential's proposal. Each element's binding energies are tied to one measured line, so the functionals' agreement on their size shows little, and it's their changes between members that test them. The runs have a frozen core, and on our test molecules r²SCAN's 2p shifts of Al, Si, P and S were on average 6 to 7% larger than all-electron PySCF's, by up to 0.6 eV, and some metals' were off by as large a share or more. A small shift whose initial- and final-state parts nearly cancel can be off by a larger one. A member with unlike atoms of an element gives the sort that its note names. Unless the quantity names an element, that atom can be of another element from one member to the next, as the one that binds comes first. Outside metals each face has its own zero, its vacuum level, so a change of binding energy between faces includes that of their potentials, and spectra wouldn't show it as it stands. Members can differ in their site and coverage, and their own records have the known errors."], "members": [{"member": "hydroxylated monoclinic ZrO₂(-111), with 4.5 bridging OH per nm²", "note": "3d5/2 of surface Zr bonded to 6 O, and to I of the species; its sort is unchecked against measurements", "r²SCAN": -0.26, "HSE06": -0.27, "PBEsol": -0.24}, {"member": "hydroxylated monoclinic HfO₂(-111), with 2.3 terminal OH and 2.3 bridging OH per nm²", "note": "4f7/2 of surface Hf bonded to 6 O, and to I of the species; its sort is unchecked against measurements", "r²SCAN": 0.22, "HSE06": 0.25, "PBEsol": 0.2}], "agreement": {"margin": 0.1, "all methods": {"on_each_member's_sign": {"agree": 2, "disagree": 0}, "on_each_pair's_order": {"agree": 1, "disagree": 0}}, "HSE06 against r²SCAN": {"on_each_member's_sign": {"agree": 2, "disagree": 0}, "on_each_pair's_order": {"agree": 1, "disagree": 0}, "mean_difference": 0.01, "mean_absolute_difference_as_percent_of_the_mean_size": 8.3, "mean_absolute_difference_in_changes_between_members_as_percent_of_their_mean_size": 8.3}, "PBEsol against r²SCAN": {"on_each_member's_sign": {"agree": 2, "disagree": 0}, "on_each_pair's_order": {"agree": 1, "disagree": 0}, "mean_difference": 0.0, "mean_absolute_difference_as_percent_of_the_mean_size": 8.3, "mean_absolute_difference_in_changes_between_members_as_percent_of_their_mean_size": 8.3}}}]}